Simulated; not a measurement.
{"formula": "Lu5Ge3", "space_group": "P6_3/mcm", "property": "plasma frequency and Fermi velocity", "method": {"name": "r²SCAN", "program": "The DFT code and BoltzTraP2 26.3.1", "known_error": "In our tests on 28 metals, its plasma frequencies missed the measured ones by 13% in the median and were mostly too high, most of all in the magnets Fe and FeSn, at 1.7 and 2.6 times the measured."}, "notes": ["BoltzTraP2 interpolated the bands from 832 irreducible k-points. The sums over the Fermi surface are at 300 K, without spin–orbit coupling. The plasma frequency is Drude's, unscreened. All electrons are taken to have one mean free path λ, which isn't calculated. Correlations that make electrons heavier are left out."], "structure": {"cell": {"a": 8.242, "c": 6.189}, "sites": [["Lu", "4d", "1/3", "2/3", 0], ["Lu", "6g", 0.2412, 0, 0.25], ["Ge", "6g", 0.6065, 0, 0.25]], "relaxed_in": "r²SCAN", "starting_structure": "a calculated one from the Materials Project"}, "values": {"plasma_frequency_eV": 2.01, "rms_fermi_velocity_1e5_m_per_s": 2.83, "resistivity_times_mean_free_path_1e-16_ohm_m2": 38.3, "lowest_plasma_frequency_eV": 1.93, "highest_plasma_frequency_eV": 2.17, "resistivity_times_mean_free_path_along_best_axis_1e-16_ohm_m2": 30.1, "resistivity_times_mean_free_path_along_worst_axis_1e-16_ohm_m2": 44.3}, "ground_state": {"method": "r²SCAN", "program": "dft", "energy_above_hull_meV_per_atom": 0, "magnetic_order": "none"}, "notes_on_the_results": {"notes": ["The plasma frequency is 1.93 eV in the ab plane and 2.17 along c, with a root mean square of 2.01. On their own k-mesh, these sums have 0.44 states per eV and atom at the Fermi level.", "The resistivity times λ is 44.3 × 10⁻¹⁶ Ω m² in the ab plane and 30.1 along c, with a harmonic mean of 38.3."]}, "run_times": {"this_property": ["r²SCAN single point with band energies, 9 runs (16 atoms, 175 k-points): from 15 s (bands at 35 k-points) to 69 s (bands at 832 k-points) on 16 vCPUs (AMD EPYC), summing to 5.6 min.", "BoltzTraP2, band interpolation and Boltzmann transport, 5 runs (16 atoms): from 3 s (5 bands, 35 irreducible k-points) to 13 s (6 bands, 832 irreducible k-points) on 4 vCPUs (AMD EPYC), summing to 27 s.", "Together these used 91 vCPU-minutes."]}}